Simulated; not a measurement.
{"formula": "Zr3Ni3Sb4", "space_group": "I-43d", "property": "infrared spectrum", "method": {"name": "r²SCAN, from the harmonic vibrations at Γ and the Born charges", "program": "dft", "known_error": "In our tests of r²SCAN on 200 measured infrared and Raman lines of 41 crystals, half of the frequencies were within 1.6% and nine in ten within 7%, soft ones worst, but no intensity was compared with a measurement."}, "notes": ["By symmetry, the optical modes are A1 + 4E, seen in Raman spectra alone; 8T2, seen in both Raman and infrared spectra; and 3A2 + 7T1, seen in neither.", "Only a few kinds of bond are examined in naming a mode's motion, so it may also stretch others.", "The lines are at their harmonic, transverse frequencies. Stability away from Γ wasn't calculated. Intensities are areas, averaged over directions and for a mole of the formula as it's written. A relative one has the largest as 100, and is null where symmetry forbids the line. Only the main shares of the kinetic energy are given.", "The values leave out spin–orbit coupling."], "caution": "The crystal's structure or ground state is in some doubt; see the notes after the results.", "structure": {"cell": {"a": 9.093}, "sites": [["Zr", "12a", 0.375, 0, 0.25], ["Ni", "12b", 0.875, 0, 0.25], ["Sb", "16c", 0.0812, 0.0812, 0.0812]], "relaxed_in": "r²SCAN", "starting_structure": "a measured one from the Crystallography Open Database"}, "values": {"infrared_active_lines": 8, "strongest_line_cm-1": 161, "its_intensity_km_per_mol": 1969, "total_intensity_km_per_mol": 4673, "highest_polar_longitudinal_frequency_cm-1": 271, "lines": [{"frequency_cm-1": 94, "symmetry": "A2", "relative_intensity": null, "raman_active": false, "kinetic_energy": "Sb 51%, Zr 47%"}, {"frequency_cm-1": 96, "symmetry": "T1", "relative_intensity": null, "raman_active": false, "kinetic_energy": "Sb 57%, Zr 23%, Ni 21%"}, {"frequency_cm-1": 103, "symmetry": "T2", "relative_intensity": 2, "raman_active": true, "kinetic_energy": "Sb 53%, Ni 24%, Zr 23%"}, {"frequency_cm-1": 106, "symmetry": "T2", "relative_intensity": 31, "raman_active": true, "kinetic_energy": "Sb 71%, Ni 18%"}, {"frequency_cm-1": 106, "symmetry": "T1", "relative_intensity": null, "raman_active": false, "kinetic_energy": "Sb 68%, Zr 23%"}, {"frequency_cm-1": 108, "symmetry": "E", "relative_intensity": null, "raman_active": true, "kinetic_energy": "Zr 93%"}, {"frequency_cm-1": 117, "symmetry": "E", "relative_intensity": null, "raman_active": true, "kinetic_energy": "Sb 74%, Ni 25%"}, {"frequency_cm-1": 118, "symmetry": "A1", "relative_intensity": null, "raman_active": true, "kinetic_energy": "Sb 100%"}, {"frequency_cm-1": 127, "symmetry": "T2", "relative_intensity": 0, "raman_active": true, "kinetic_energy": "Zr 84%"}, {"frequency_cm-1": 132, "symmetry": "T1", "relative_intensity": null, "raman_active": false, "kinetic_energy": "Sb 49%, Zr 33%, Ni 18%"}, {"frequency_cm-1": 151, "symmetry": "T1", "relative_intensity": null, "raman_active": false, "kinetic_energy": "Zr 58%, Sb 24%, Ni 18%"}, {"frequency_cm-1": 161, "symmetry": "T2", "relative_intensity": 100, "raman_active": true, "kinetic_energy": "Zr 66%, Sb 31%"}, {"frequency_cm-1": 167, "symmetry": "T2", "relative_intensity": 6, "raman_active": true, "kinetic_energy": "Zr 81%"}, {"frequency_cm-1": 168, "symmetry": "A2", "relative_intensity": null, "raman_active": false, "kinetic_energy": "Zr 53%, Sb 45%"}, {"frequency_cm-1": 177, "symmetry": "E", "relative_intensity": null, "raman_active": true, "kinetic_energy": "Sb 94%"}, {"frequency_cm-1": 182, "symmetry": "T1", "relative_intensity": null, "raman_active": false, "kinetic_energy": "Zr 45%, Sb 30%, Ni 24%"}, {"frequency_cm-1": 195, "symmetry": "T2", "relative_intensity": 7, "raman_active": true, "kinetic_energy": "Ni 82%, Sb 16%", "motion": "stretches Ni–Sb"}, {"frequency_cm-1": 211, "symmetry": "T1", "relative_intensity": null, "raman_active": false, "kinetic_energy": "Ni 53%, Sb 32%, Zr 15%", "motion": "stretches Ni–Sb"}, {"frequency_cm-1": 216, "symmetry": "T2", "relative_intensity": 58, "raman_active": true, "kinetic_energy": "Ni 60%, Sb 36%", "motion": "stretches Ni–Sb"}, {"frequency_cm-1": 219, "symmetry": "T1", "relative_intensity": null, "raman_active": false, "kinetic_energy": "Ni 57%, Sb 40%", "motion": "stretches Ni–Sb"}, {"frequency_cm-1": 254, "symmetry": "A2", "relative_intensity": null, "raman_active": false, "kinetic_energy": "Ni 96%", "motion": "stretches Ni–Sb"}, {"frequency_cm-1": 266, "symmetry": "T2", "relative_intensity": 35, "raman_active": true, "kinetic_energy": "Ni 80%, Sb 19%", "motion": "stretches Ni–Sb"}, {"frequency_cm-1": 273, "symmetry": "E", "relative_intensity": null, "raman_active": true, "kinetic_energy": "Ni 74%, Sb 26%", "motion": "stretches Ni–Sb"}]}, "ground_state": {"method": "r²SCAN", "program": "dft", "energy_above_hull_meV_per_atom": 16, "magnetic_order": "none"}, "notes_on_the_results": {"notes": ["The Born charges, as means over directions and each element's atoms, are 4.67 for Zr, −4.09 for Ni and −0.44 for Sb. A line's dipole needn't follow from the mean Born charges, since their principal values run from −0.82 to −0.25 for Sb. A flat surface's strongest phonon polariton, at which the permittivity is −1, lies at 225 cm⁻¹.", "The remaining notes are on the crystal's structure and ground state.", "Without spin–orbit coupling, a narrow gap in r²SCAN of a compound of Sb, Te, Hg or Tl can be too wide as well as too narrow."]}, "run_times": {"this_property": ["r²SCAN DFPT Γ-point phonons, permittivity and Born charges with their ground state (20 atoms, 5×5×5 k-mesh, further k-points of its own for the field's response): 15 min on 4 vCPUs (Intel Xeon Platinum 8259CL)."]}}